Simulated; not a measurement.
{"formula": "Ca2YNbO6", "space_group": "P2_1/c", "property": "elastic stiffness", "method": {"name": "r²SCAN, from the stresses under strains of about 1% with the atoms relaxed, at 0 K", "program": "our DFT code", "known_error": "In our tests of r²SCAN on semiconductors and insulators without moments, the bulk modulus was typically 6% from the measured one (167 crystals), and the shear modulus 4%, mostly too high (57)."}, "notes": ["The constants are the independent ones, in Voigt's notation, with x along a and y in the plane of a and b.", "The first three moduli are a polycrystal's, as Hill's means of Reuss's and Voigt's bounds, and they give the sound speeds and the Debye temperature. The hydrostatic bulk modulus is a single crystal's, in the limit of zero pressure. The minimum conductivity is Cahill's estimate of what vibrations alone would carry in the same solid fully disordered, at high temperature, and isn't the crystal's.", "An elastically stable crystal can still have unstable vibrations.", "The remaining notes are on the crystal's structure and ground state.", "In a wide-gap oxide of Ti, V, Nb, Ta, Mo or W, the gap in r²SCAN is typically 0 to 15% below the measured edge of absorption, by our tests."], "values": {"bulk_modulus_GPa": 151, "shear_modulus_GPa": 81.0, "young_modulus_GPa": 206, "poisson_ratio": 0.27, "elastically_stable": true, "elastic_constants_GPa": {"C11": 245, "C12": 115, "C13": 85.5, "C22": 285, "C23": 84.1, "C33": 264, "C44": 83.1, "C55": 71.0, "C66": 87.1, "C15": 0.1, "C25": 14.3, "C35": -17.0, "C46": 6.8}, "density_g_per_cm3": 4.55, "hydrostatic_bulk_modulus_GPa": 150, "bulk_modulus_bounds_GPa": [150, 151], "shear_modulus_bounds_GPa": [79.7, 82.2], "universal_anisotropy_index": 0.17, "bulk_over_shear_modulus": 1.86, "young_moduli_along_x_y_z_GPa": [188, 219, 220], "linear_compressibilities_along_x_y_z_per_TPa": [2.37, 1.82, 2.45], "longitudinal_sound_speed_km_per_s": 7.54, "transverse_sound_speed_km_per_s": 4.22, "mean_sound_speed_km_per_s": 4.7, "debye_temperature_K": 594, "minimum_lattice_thermal_conductivity_W_per_m_K": 1.6}, "structure": {"cell": {"a": 5.582, "b": 5.817, "c": 9.787, "beta": 124.66}, "sites": [["Ca", "4e", 0.2618, 0.0546, 0.7465], ["Y", "2a", 0, 0, 0], ["Nb", "2d", 0.5, 0, 0.5], ["O", "4e", 0.1531, 0.0489, 0.2666], ["O", "4e", 0.2655, 0.6835, 0.0548], ["O", "4e", 0.3877, 0.2148, 0.0663]], "relaxed_in": "r²SCAN", "starting_structure": "a calculated one from the Materials Project"}, "ground_state": {"method": "r²SCAN", "program": "our DFT code", "energy_above_hull_meV_per_atom": 10, "magnetic_order": "none"}, "notes_on_the_results": {"notes": ["The remaining notes are on the crystal's structure and ground state.", "An estimate puts this formula's other structure higher. It rests on a stored DFT result in VASP's r²SCAN, shifted by a fit to the scale of our DFT code's r²SCAN. Only the shift depends on a structure that a learned potential relaxed."]}, "run_times": {"this_property": ["Our DFT code, r²SCAN relaxation in a fixed cell for the elastic constants, 5 runs (20 atoms, 72 k-points): from 24 s to 1.7 min (both of those: 4 steps) on 4 vCPUs, summing to 4.8 min.", "Our DFT code, r²SCAN relaxation in a fixed cell for the elastic constants, 3 runs (20 atoms, 72 k-points): from 14 s (4 steps) to 30 s (5 steps) on 16 vCPUs, summing to 66 s.", "Our DFT code, r²SCAN relaxation in a fixed cell for the elastic constants (20 atoms, 72 k-points, 4 steps): 4 s on one H100 GPU.", "Together these used 37 vCPU-minutes and 4 s of an H100."]}}